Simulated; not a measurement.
{"formula": "AuSn2GeTe4", "space_group": "P2/m", "property": "orbital make-up of the electronic states", "method": {"name": "r²SCAN+rVV10, with Löwdin's projections of the states", "program": "our DFT code", "known_error": "In our tests on 61 crystals, our DFT code and VASP agreed within 0.05 eV on a centre and 1 point on a share nine times in ten, but another choice of orbitals often changes a share by 10 to 60% of itself, and typically moves a centre by 0.1 eV, or by 0.3 for an early metal's d and 0.7 for a metal's p."}, "notes": ["Our DFT code projects the states on free atoms' orbitals, made orthogonal by Löwdin's method, and our own script averages over energy, so counts and shares are approximate.", "A shell's centre is the mean energy of the middle 80% of its filled states, over all its element's atoms, and its marks are the means around their 10% and 90% points. Its count includes its share of the bonds, so a formally empty shell has one too.", "Energies are from the Fermi level, and states are counted down to −12 eV, or −17 for Sn 5s, Sn 5p, Ge 4s, Ge 4p, Te 5s and Te 5p. A shell may have gaps between its marks, so its centre is a mean and needn't be a level. Weight in a distant band can pull a mark far out, and the centre too.", "Densities of states are of both spins, and are converged to about 5%, except beside narrow peaks and in dips. Those at the Fermi level are averaged over about 0.1 eV, so beside a steep edge they take in its tail.", "The rest of the states lies in shells that aren't named, such as most elements' outer s, or in no orbital, as between the atoms. Most metals' empty p shells aren't projected on, so their neighbours' counts and shares take in part of that weight.", "These states are calculated without spin–orbit coupling, which would split Au 5d, Sn 5p and Te 5p."], "structure": {"cell": {"a": 7.404, "b": 4.273, "c": 7.427, "beta": 110.09}, "sites": [["Au", "1a", 0, 0, 0], ["Sn", "1e", 0.5, 0.5, 0], ["Sn", "1g", 0.5, 0, 0.5], ["Ge", "1f", 0, 0.5, 0.5], ["Te", "2m", 0.2353, 0, 0.7434], ["Te", "2n", 0.2313, 0.5, 0.2412]], "relaxed_in": "r²SCAN+rVV10", "starting_structure": "a calculated one from the Alexandria database"}, "values": {"filled_shells": {"Au 5d": {"electrons_per_atom": 9.7, "centre_eV": -4.14, "lower_mark_eV": -5.1, "upper_mark_eV": -2.4}, "Sn 5s": {"electrons_per_atom": 1.8, "centre_eV": -6.6, "lower_mark_eV": -10.1, "upper_mark_eV": -1.5}, "Sn 5p": {"electrons_per_atom": 2.1, "centre_eV": null, "lower_mark_eV": null, "upper_mark_eV": -1.0}, "Ge 4s": {"electrons_per_atom": 1.9, "centre_eV": -7.64, "lower_mark_eV": -11.4, "upper_mark_eV": -1.6}, "Ge 4p": {"electrons_per_atom": 2.2, "centre_eV": null, "lower_mark_eV": null, "upper_mark_eV": -1.2}, "Te 5s": {"electrons_per_atom": 1.8, "centre_eV": -11.6, "lower_mark_eV": -12.8, "upper_mark_eV": -6.5}, "Te 5p": {"electrons_per_atom": 4.2, "centre_eV": -3.28, "lower_mark_eV": -6.7, "upper_mark_eV": -0.9}}, "states_at_the_fermi_level_per_eV_per_atom": 0.27, "mean_states_per_eV_per_atom_in_ranges_from_the_fermi_level": {"−1.5 to 0 eV": 0.46, "−0.3 to 0 eV": 0.33, "0 to 0.3 eV": 0.24, "0 to 1.5 eV": 0.32}, "shares_at_the_fermi_level_percent": {"Te 5p": 52, "Sn 5s": 13, "Sn 5p": 11, "Au 5d": 7, "Ge 4p": 6, "Ge 4s": 3, "Te 5s": 3, "the rest": 6}, "states_at_the_fermi_level_per_eV_per_atom_of_its_element": {"Au 5d": 0.15, "Sn 5s": 0.14, "Sn 5p": 0.12, "Ge 4s": 0.065, "Ge 4p": 0.12, "Te 5s": 0.016, "Te 5p": 0.28}}, "ground_state": {"method": "r²SCAN+rVV10", "program": "our DFT code", "energy_above_hull_meV_per_atom": 52, "magnetic_order": "none"}, "notes_on_the_results": {"notes": ["Part of Sn 5p lies far down, among the s bands, which pull its lower mark down to −11.4 eV, and can pull its centre too, which comes out at −4.07 eV, so neither is given as a value.", "Part of Ge 4p lies far down, among the s bands, which pull its lower mark down to −11.1 eV, and can pull its centre too, which comes out at −4.16 eV, so neither is given as a value.", "Within 1.5 eV of the Fermi level the density of states, per eV and atom and averaged over about 0.1 eV, is highest (0.57) at +0.85 eV. It stays above half of that from +0.63 to +1.18 eV. Within 1.5 eV of the Fermi level it is lowest (0.16) at +0.55 eV."]}, "run_times": {"this_property": ["Our DFT code, r²SCAN+rVV10 single point with density of states (8 atoms, 200 k-points, 1,500-point k-mesh for the density of states): 41 s on 16 vCPUs (AMD EPYC)."]}}